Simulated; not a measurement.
{"formula": "SrFeGa3", "space_group": "Pm-3m", "property": "optical response and colour of a metal", "method": {"name": "r²SCAN", "program": "dft", "known_error": "In our tests on 21 metals, its reflectance near 633 nm missed the measured one by 4 percentage points in the median, but by 19 to 28 in copper, TiN and AuAl₂, and in an earlier test by 38 in VN."}, "notes": ["The spectrum is that of independent particles, without local fields or spin–orbit coupling. The free electrons' damping isn't calculated, but taken as 0.1 eV. The transitions between bands are smeared by 0.1 eV, and their lifetimes, which would smooth peaks and dips, are left out.", "A reflectance is a flat surface's at normal incidence, and the colour is that of its mirror reflection in daylight. They and ε are means over polarisations. The film is free-standing and has that mean ε, and the sunlight is AM1.5G. The sphere is far smaller than the wavelength, and a value for a range is a mean over photon energy. The dip is the lowest clear local minimum from 390 to 750 nm, and its place is only rough.", "These are the figures of the magnetic order that is given, and can change much with that order. The plasma energy and colour can be far off if the moments are false.", "The lowest plasmon is taken as the first energy at which ε₁ rises through zero with an ε₂ under 2, or under 5 if that zero is sharp. The strongest peak of energy loss can lie far higher. Over 8 eV ε₁ often grazes zero, so the plasmon can be many eV wide, and another zero could have counted. Its energy hasn't been tested against measurement.", "The remaining notes are on the crystal's structure and ground state.", "r²SCAN puts the magnetic metals Cr, Fe and Co too low in energy beside many of their compounds, so one that has been made can seem unstable, most of all where that element is among its competing phases.", "r²SCAN can give a metal moments that are too large, or that the real one lacks, and can choose the wrong order."], "values": {"unscreened_plasma_energy_of_free_electrons_eV": 2.27, "lowest_plasmon_eV": 13.07, "interband_onset_eV": null, "reflectance_percent": {"450 nm": 58, "550 nm": 51, "633 nm": 57, "650 nm": 57}, "permittivity_at_633_nm": {"ε1": 5.1, "ε2": 28}, "dip_in_reflectance": {"wavelength_nm": 720, "reflectance_percent": 50}, "interband_ε2": {"0.5 eV": 11, "0.75 eV": 22, "1 eV": 15, "1.25 eV": 16, "1.5 eV": 30, "2 eV": 25, "3 eV": 19, "5 eV": 5.4}, "colour_CIELAB": {"L*": 77, "a*": 4, "b*": -5, "C*": 6}, "sunlight_absorbed_by_an_opaque_piece_percent": 48, "daylight_through_a_10_nm_film_percent": 19, "absorption_of_a_small_sphere_in_water_um2_per_um3": {"400 to 700 nm": 11, "700 to 1350 nm": 3.4}, "mean_interband_ε2_from_800_to_2500_nm": 19}, "structure": {"cell": {"a": 4.655}, "sites": [["Sr", "1a", 0, 0, 0], ["Fe", "1b", 0.5, 0.5, 0.5], ["Ga", "3c", 0, 0.5, 0.5]], "relaxed_in": "r²SCAN", "starting_structure": "a calculated one from the Alexandria database"}, "ground_state": {"method": "r²SCAN", "program": "dft", "energy_above_hull_meV_per_atom": 154, "magnetic_order": "antiferromagnetic"}, "notes_on_the_results": {"notes": ["The mean ε₁ first rises through zero at 0.47 eV, but with an ε₂ of 15 that is too damped to count as a plasmon. The lowest zero that is sharp, or has little loss, is the plasmon at 13.07 eV.", "Up to 8 eV, the mean ε₂ of the transitions between bands has local peaks of 22 at 0.8 eV and 30 at 1.9 eV. It is already over 1 at 0.3 eV, the lowest energy that is looked at, so no onset is given. A clear window, in which it stays under 1 just above the plasmon, is looked for only where the plasmon lies under 5 eV.", "The absorption of a small sphere of it in water has no strong, clear peak between 0.5 and 5 eV, but rises to 91 μm² per μm³ by 5 eV. The sphere's plasmon needs ε₁ near −3.5 and a small ε₂."]}, "run_times": {"this_property": ["r²SCAN single point with independent-particle optics (10 atoms, 432 k-points, 145 bands, k·p interpolation between the k-points, spin-polarised): 98 s on 4 vCPUs (AMD EPYC)."]}}